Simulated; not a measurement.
{"formula": "HfFeRuSn", "space_group": "F-43m", "property": "band gap", "method": {"name": "HSE06, without phonons or spin–orbit coupling", "program": "dft", "known_error": "In our tests on 44 magnetic insulators of 3d metals, HSE06 missed the measured gap, mostly an edge of absorption, by 0.7 eV on average, and was usually too wide."}, "notes": ["Whether the gap is direct is judged in the zone of the magnetic cell, which is twice as large as the crystal's primitive cell and folds its bands.", "HSE06 can open a false gap in a magnetic chalcogenide, pnictide or intermetallic compound of V, Cr, Fe, Co or Ni that is really a metal, or make a real gap far too wide: in one of our tests three times the measured one.", "HSE06 with spin–orbit coupling isn't set up here for magnets.", "Spin–orbit coupling, which is left out, may change this gap.", "The remaining notes are on the crystal's structure and ground state.", "r²SCAN puts the magnetic metals Cr, Fe and Co too low in energy beside many of their compounds, so one that has been made can seem unstable, most of all where that element is among its competing phases. r²SCAN puts grey tin, the reference for Sn, about 0.1 eV per atom too far below white tin, the metal (against the real difference in Mehl et al., arXiv:2010.07168). So a metal's formation energy can be about 0.1 eV too high for each Sn atom, as our fit to measured intermetallics also finds, with a wide scatter. That changes its energy above the hull only where elemental Sn is a competing phase.", "r²SCAN can choose the wrong magnetic order, or give one to a crystal that really has none."], "caution": "The crystal's structure or ground state is in some doubt; see the notes after the results.", "values": {"band_gap_eV": 0.35, "gap_type": "indirect", "least_direct_gap_eV": 0.54, "band_gap_with_spin_orbit_eV": null}, "structure": {"cell": {"a": 6.318}, "sites": [["Hf", "4a", 0, 0, 0], ["Fe", "4c", 0.25, 0.25, 0.25], ["Ru", "4d", 0.75, 0.75, 0.75], ["Sn", "4b", 0.5, 0.5, 0.5]], "relaxed_in": "r²SCAN", "starting_structure": "a calculated one from the Open Quantum Materials Database"}, "ground_state": {"method": "r²SCAN", "program": "dft", "energy_above_hull_meV_per_atom": 101, "band_gap_eV": 0.08, "band_gap_with_spin_orbit_eV": 0.0, "magnetic_order": "antiferromagnetic"}, "notes_on_the_results": {"notes": ["The remaining notes are on the crystal's structure and ground state.", "Calculated moments can open a gap as narrow as this crystal's in one that is really a metal, as r²SCAN's do in TaSe₂, though a real gap may also be wider."]}, "run_times": {"this_property": ["HSE06 single point with band energies, 2 runs (8 atoms, 64 k-points, bands at 3 k-points, spin-polarised): 46 to 51 s each on 16 vCPUs (AMD EPYC).", "HSE06 single point (8 atoms, 64 k-points, spin-polarised): 1.9 min on 16 vCPUs (AMD EPYC).", "Together these used 56 vCPU-minutes."]}}